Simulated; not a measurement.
{"formula": "RbNaInI6", "space_group": "P1", "property": "plasma frequency and Fermi velocity", "method": {"name": "r²SCAN+rVV10", "program": "The DFT code and BoltzTraP2 26.3.1", "known_error": "In our tests on 28 metals, its plasma frequencies missed the measured ones by 13% in the median and were mostly too high, most of all in the magnets Fe and FeSn, at 1.7 and 2.6 times the measured."}, "notes": ["BoltzTraP2 interpolated the bands from 794 irreducible k-points. The sums over the Fermi surface are at 300 K, without spin–orbit coupling. The plasma frequency is Drude's, unscreened. All electrons are taken to have one mean free path λ, which isn't calculated. Correlations that make electrons heavier are left out."], "caution": "Some of these results are doubtful; see the notes after them.", "structure": {"cell": {"a": 6.6, "b": 7.548, "c": 8.073, "alpha": 95.16, "beta": 90.14, "gamma": 64.21}, "sites": [["Rb", "1a", 0, 0, 0], ["Na", "1a", 0.3304, 0.3835, 0.6197], ["In", "1a", 0.7124, 0.7693, 0.4477], ["I", "1a", 0.0082, 0.4963, 0.9666], ["I", "1a", 0.1257, 0.7799, 0.4555], ["I", "1a", 0.4778, 0.0468, 0.2373], ["I", "1a", 0.5147, -0.028, 0.7495], ["I", "1a", 0.5079, 0.4983, 0.9667], ["I", "1a", 0.8119, 0.3793, 0.4481]], "relaxed_in": "r²SCAN+rVV10", "starting_structure": "a calculated one from the Alexandria database"}, "values": {"plasma_frequency_eV": 2.41, "rms_fermi_velocity_1e5_m_per_s": 12.6, "resistivity_times_mean_free_path_1e-16_ohm_m2": 106, "lowest_plasma_frequency_eV": 0.01, "highest_plasma_frequency_eV": 4.18, "resistivity_times_mean_free_path_along_best_axis_1e-16_ohm_m2": 35.2, "resistivity_times_mean_free_path_along_worst_axis_1e-16_ohm_m2": null}, "ground_state": {"method": "r²SCAN+rVV10", "program": "dft", "energy_above_hull_meV_per_atom": 38, "magnetic_order": "none"}, "notes_on_the_results": {"notes": ["The plasma frequency is 4.18 eV along a, 0.03 at 2° from c and 0.01 at 2° from the normal to the ac plane, with a root mean square of 2.41. On their own k-mesh, these sums have 0.056 states per eV and atom at the Fermi level.", "The resistivity times λ is 35.2 × 10⁻¹⁶ Ω m² along a and over 100000 across that direction, with a harmonic mean of 106. A product of over 999 isn't given as a value, since it is only rough, and the k-mesh's noise can make it far too low.", "A plasma frequency under 0.2 eV may be mostly the k-mesh's noise.", "Its free electrons move almost only along one direction. Such a metal often opens a gap by a Peierls distortion, which needs a larger cell or less symmetry than the relaxation allows.", "The remaining notes are on the crystal's structure and ground state.", "The crystal's relaxation moved far from the starting structure.", "In our runs, under 1% of the halogen-rich crystals that began from a measured structure were metals without moments. So the real crystal may distort, split its valences or take moments, and have a gap, though HSE06 seldom opened one in such a metal's own structure."]}, "run_times": {"this_property": ["r²SCAN+rVV10 single point with band energies, 5 runs (9 atoms, 144 k-points): from 13 s (bands at 110 k-points) to 70 s (bands at 320 k-points) on 16 vCPUs, summing to 2.9 min.", "BoltzTraP2, band interpolation and Boltzmann transport, 3 runs (9 atoms, 1 band): from 3 s (110 irreducible k-points) to 3 s (794 irreducible k-points) on 4 vCPUs (Intel Xeon), summing to 9 s.", "Together these used 47 vCPU-minutes."]}}